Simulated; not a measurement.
{"formula": "PtTeSe4", "space_group": "C2/m", "property": "point defect", "of": {"defect": "Pm on Pt's site"}, "method": {"name": "r²SCAN+rVV10 supercell at one k-point, searched from several starting structures in PBEsol, corrected for its size, and set against HSE06's band edges, with the 4f electrons of Pm held in the core, as many as Pm³⁺ has", "program": "VASP 6.6.1, with our DFT code for the band edges and the permittivity, and pydefect 0.10.1 for the correction", "known_error": "This sort of defect wasn't checked systematically, but donors' levels deeper than 0.1 eV were 0.4 eV from measured ones on average, and anion vacancies' 0.6 eV; any level at which the 4f shell of Pm gains or loses an electron is missing, and so is any charge that needs one; formation energies were 0.5 eV off for Schottky and Frenkel pairs, nearly all in halides, and a like calculation of neutral oxygen vacancies was 0.8 eV off."}, "notes": ["Only the nearest neighbours are listed, so longer bonds may be left out.", "The remaining notes are on the crystal's structure and ground state.", "Without spin–orbit coupling, a narrow gap in r²SCAN+rVV10 of a compound of Sb, Te, Hg or Tl can be too wide as well as too narrow."], "caution": "Some of these results are doubtful; see the notes after them.", "values": {"host_band_gap_eV": 0.43, "stable_charges": [0, -1], "transition_levels": [{"charges": "0/-1", "above_valence_band_eV": 0.01, "below_conduction_band_eV": 0.42, "kind": "shallow acceptor"}], "formation_energy_with_fermi_level_at_valence_band_top_eV": {"0": 0.84, "-1": 0.85}, "formation_energy_with_fermi_level_in_mid_gap_eV": 0.63, "growth_for_these_energies": {"favours_the_defect": "most", "chemical_potentials_from_elements_at_0_K_eV": {"Pm": -5.74, "Pt": -1.33}, "in_equilibrium_with": ["the phases into which the crystal would decompose, in its place", "solid PtSe₂ from the Materials Project", "solid PmSe₂ from the Materials Project"]}}, "structure": {"cell": {"a": 12.075, "b": 3.797, "c": 6.588, "beta": 101.02}, "sites": [["Pt", "2a", 0, 0, 0], ["Te", "2d", 0, 0.5, 0.5], ["Se", "4i", 0.1329, 0, 0.3474], ["Se", "4i", 0.3791, 0, 0.0923]], "relaxed_in": "r²SCAN+rVV10", "starting_structure": "a calculated one from the Open Quantum Materials Database"}, "ground_state": {"method": "r²SCAN+rVV10", "program": "our DFT code", "energy_above_hull_meV_per_atom": 63, "magnetic_order": "none"}, "notes_on_the_results": {"notes": ["Charges from +1 to −1 were calculated, in a supercell of 48 atoms whose images lie 10.1 Å apart. There, at one mean-value k-point, away from Γ, VASP relaxed ten defect structures with PBEsol, and then, with r²SCAN+rVV10, the best at each charge that the defect held. A relaxation stops, often at its first step in the second functional, once it is predicted to gain under 4 meV more in the first or 8 meV in the second, and that gain is counted. One that runs out of steps may have up to 50 meV left. The size correction (after Kumagai and Oba) uses a static permittivity of 13 to 63 by axis, from our DFT code's perturbation theory with r²SCAN. That functional gives this crystal a direct gap of only 0.40 eV, so the permittivity is a rough one, from a coarse k-mesh that avoids the points of high symmetry.", "Aligned by the mean electrostatic potential, HSE06's valence-band top lies 0.12 eV below r²SCAN+rVV10's, and its conduction-band bottom 0.20 eV above r²SCAN+rVV10's, whose gap is 0.11 eV with the supercell's settings. These values leave out spin–orbit coupling, which widens the ground state's gap by 0.02 eV. Unless it is said below, a deep level stays put while those edges move, so its depth changes by that edge's shift.", "The level (0/−1) is shallow: no deeper state of its hole was found by a search that began in PBEsol, and a hydrogen-like model with a calculated band mass of 0.43 free-electron masses binds it by under 0.01 eV.", "At a charge of −1, it has 6 Se at 2.86 to 3.01 Å, where Pt had 6 Se at 2.54 Å, and lies 0.5 Å off the site.", "These energies put the crystal 63 meV per atom above its competing phases of other formulas, so it is taken as level with them, which narrows the chemical potentials' range or fixes them.", "The 4f electrons of Pm are held in the core, so any band edge, level or trapping that they would bring is left out. This method can miss carriers that trap themselves on low-spin Co in its oxides, so it may miss one on Pt here, and a shallow level may in truth be deep.", "No growth is in equilibrium with so unstable a crystal. Its own atoms' chemical potentials are on average 0.06 eV higher than those that are used, and one element's may be many times that, which would shift the formation energies, but not the levels. The supercell's shape and volume were held, and the strain around this Pm reaches its images, so the formation energies may be too high or too low.", "The remaining notes are on the crystal's structure and ground state.", "The crystal's relaxation began in space group P-1 with 6 atoms in the primitive cell, and ended within 0.03 Å of the higher symmetry of space group C2/m."]}, "run_times": {"this_property": ["Our DFT code, r²SCAN single point, 2 runs (6 atoms): 6 s (72 k-points) and 15 s (288 k-points) on 4 vCPUs (AMD EPYC).", "Our DFT code, r²SCAN single point with band energies (6 atoms, 160 k-points, bands at 390 k-points): 10 s on 16 vCPUs (AMD EPYC).", "Our DFT code, r²SCAN single point with band energies, 2 runs (6 atoms, 160 k-points): 14 s (bands at 91 k-points) and 14 s (bands at 90 k-points) on 4 vCPUs (AMD EPYC).", "Our DFT code, HSE06 single point with band energies, 3 runs (6 atoms, 112 k-points): from 3.0 min (bands at 9 k-points) to 4.0 min (bands at 14 k-points) on 16 vCPUs (AMD EPYC), summing to 10 min.", "Our DFT code, HSE06 single point (6 atoms, 112 k-points): 87 s on 16 vCPUs (AMD EPYC).", "Our DFT code, r²SCAN single point with band energies (6 atoms, 128 k-points, bands at 4 k-points): 10 s on 4 vCPUs (AMD EPYC).", "Our DFT code, r²SCAN DFPT permittivity and Born charges with their ground state (6 atoms, 72 k-points): 91 s on 16 vCPUs (AMD EPYC).", "Our DFT code, r²SCAN DFPT Γ-point phonons with their ground state (6 atoms, 72 k-points): 4.5 min on 16 vCPUs (AMD EPYC).", "pydefect, finite-size charge corrections, 9 runs: 2 to 3 s each on 4 vCPUs, summing to 21 s.", "Its runs, timed or not, include those on the perfect crystal, and any on an element, but not those behind its hull of competing phases."]}}